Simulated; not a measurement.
{"formula": "FeGaGe", "space_group": "Fddd", "property": "magnetic moments under pressure", "method": {"name": "r²SCAN, from cells of slightly less and more volume with the shape and atoms relaxed, at 0 K", "program": "dft", "known_error": "In our tests of r²SCAN on three strongly magnetic metals, the net moment's fall with pressure was within 12% of the measured one in two of them, but three times too small in YFe₂, and in 29 crystals whose d ln m/d ln V was 1 or more, another meta-GGA found no magnetic order in half, and typically differed by a factor of two in the rest."}, "notes": ["The remaining notes are on the crystal's structure and ground state.", "r²SCAN puts the magnetic metals Cr, Fe and Co too low in energy beside many of their compounds, so one that has been made can seem unstable, most of all where that element is among its competing phases.", "r²SCAN can give a metal moments that are too large, or that the real one lacks, and can choose the wrong order."], "structure": {"origin_choice": 2, "cell": {"a": 4.835, "b": 8.602, "c": 16.556}, "sites": [["Fe", "16g", 0.125, 0.125, 0.2522], ["Ga", "16f", 0.125, 0.287, 0.125], ["Ge", "16g", 0.125, 0.125, 0.5443]], "relaxed_in": "r²SCAN", "starting_structure": "a calculated one from the Alexandria database"}, "values": {"log_moment_slope_with_log_volume": 2.54, "hydrostatic_bulk_modulus_GPa": 103}, "ground_state": {"method": "r²SCAN", "program": "dft", "energy_above_hull_meV_per_atom": 94, "magnetic_order": "antiferromagnetic"}, "notes_on_the_results": {"notes": ["With 2% less and more volume (steps of 0.02 in ln V), and the shape and atoms relaxed, in the same magnetic order, the pressure changes by +2.23 and −1.88 GPa, which is a bulk modulus of 103 GPa. Each 1% of volume changes a by 0.41%, b by 0.30% and c by 0.29%.", "The integral of the spin density's size, which is 0.75 μB per atom, changes by −4.69% when squeezed and by +5.46% when stretched, so d ln m/d ln V is 2.54."]}, "run_times": {"this_property": ["r²SCAN relaxation in a fixed cell, 6 runs (12 atoms, 480 k-points, spin-polarised): from 39 s (2 steps) to 71 s (4 steps) on 16 vCPUs (AMD EPYC), summing to 5.8 min."]}}